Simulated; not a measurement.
{"formula": "PuMnRuSi2", "space_group": "I-4m2", "property": "Mössbauer parameters", "of": {"nucleus": "99Ru"}, "method": {"name": "r²SCAN", "program": "dft", "known_error": "In our tests its isomer shifts missed 11 measured ones by 0.06 mm/s on average, of a range of 1.9."}, "notes": ["The parameters are for atoms at rest. Velocities are for the γ ray of 89.4 keV. The coupling is eQVzz, for the excited level's tabulated quadrupole moment Q of +231 mb (Stone, IAEA, INDC(NDS)-0833, 2021).", "The hyperfine field rests on the calculated magnetic order, leaves out its orbital and dipolar parts, which can be as large, and isn't given as a value. In our tests on two oxides, with parallel spins, it was 0.9 and 2.9 times the measured one.", "The isomer shift is against Ru metal, from the density at the nucleus by a straight line that is fitted to the measured shifts of 11 sites. Four of those are complex ions, which we calculated in salts of our own choice. We haven't compared this nucleus's calculated couplings with measured ones.", "Spin–orbit coupling is left out, which can move the gradients at and beside Pu. In our tests it moved some heavy elements' by next to nothing, and Bi's in Bi₂Se₃ by over half.", "The gradients are those of the magnetic state, whose order, uneven filling of the orbitals or slight distortion can give a site a gradient or an asymmetry that the structure's symmetry forbids.", "The remaining notes are on the crystal's structure and ground state.", "A partly filled 5f shell has several states in r²SCAN, and a calculation can end in one that is up to 0.1 eV per atom above the lowest, with another gap and another ranking of the magnetic orders. In our tests, r²SCAN's volumes for metals with moments on plutonium ran from 6% too small to 10% too large.", "The ground state's moments on plutonium are the spins alone, without the orbital moments that spin–orbit coupling brings. The real moments on plutonium, and their order, may be quite different, and in many such metals they vanish.", "DFT can miss strong correlation in the 5f bands of plutonium, so the real states at the Fermi level may be quite different.", "r²SCAN can give a metal moments that are too large, or that the real one lacks, and can choose the wrong order."], "caution": "The crystal's structure or ground state is in some doubt; see the notes after the results.", "structure": {"cell": {"a": 3.97, "c": 10.531}, "sites": [["Pu", "2a", 0, 0, 0], ["Mn", "2c", 0, 0.5, 0.25], ["Ru", "2d", 0, 0.5, 0.75], ["Si", "4e", 0, 0, 0.3817]], "relaxed_in": "r²SCAN", "starting_structure": "a calculated one from the Alexandria database"}, "values": {"sites": {"Ru": {"isomer_shift_mm_per_s": -0.25, "quadrupole_coupling_mm_per_s": 0.17, "Vzz_1e21_V_per_m2": 2.21, "asymmetry": 0.14, "Vzz_axis": "at right angles to c", "contact_hyperfine_field_T": null}}}, "ground_state": {"method": "r²SCAN", "program": "dft", "energy_above_hull_meV_per_atom": 0, "magnetic_order": "antiferromagnetic"}, "notes_on_the_results": {"notes": ["At Ru the calculation gives a contact hyperfine field of size 20.9 T.", "By Löwdin's projections, Ru's d orbitals hold 7.47 electrons, and dxy + dx²−y² − (dxz + dyz)/2 − dz² is −0.03, with z along the axis of Vzz. These counts move charge from anions to cations, so they compare only between sites with like neighbours, and to about 0.03 electron. A positive imbalance makes Vzz more positive, but uneven p orbitals, which aren't counted, often outweigh it.", "The remaining notes are on the crystal's structure and ground state.", "In its magnetic order, a distortion strains the crystal by up to 2.5% and shifts atoms by up to 0.05 Å, which is averaged out in the structure that is given.", "Spin–orbit coupling takes the ground state's density of states at the Fermi level from 0.64 to 1.06 per eV per atom. So large a change may come from a sharp peak, and is then unreliable."]}, "run_times": {"this_property": ["r²SCAN single point with electric field gradients, 2 runs (10 atoms, spin-polarised): 72 s (1,170 k-points) and 2.8 min (2,400 k-points) on 16 vCPUs (Intel Xeon).", "r²SCAN single point (10 atoms, 600 k-points, spin-polarised): 69 s on 16 vCPUs (Intel Xeon).", "Together these used 82 vCPU-minutes."]}}